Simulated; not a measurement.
{"formula": "B4O5F2", "space_group": "C2/m", "property": "lattice thermal conductivity", "of": {"temperature_K": 300}, "method": {"name": "harmonic phonons by finite displacements in r²SCAN+rVV10", "program": "Our DFT code for the forces and phonopy 4.13 for the interpolation, with our own scripts for the force constants and sums", "known_error": "In our tests of r²SCAN, 11 of 136 crystals with a measured structure had an imaginary mode, and in 7 crystals whose lowest mode was at 20i to 73i cm⁻¹, VASP's lay within 9 cm⁻¹ of it."}, "notes": ["Wavevectors q are in the reciprocal axes of the conventional cell.", "The remaining notes are on the crystal's structure and ground state.", "The gap in r²SCAN+rVV10 is typically 20 to 30% too narrow, by our tests."], "structure": {"cell": {"a": 10.336, "b": 4.72, "c": 6.924, "beta": 133.95}, "sites": [["B", "4i", 0.0323, 0, 0.8412], ["B", "4i", 0.4807, 0, 0.7446], ["O", "2a", 0, 0, 0], ["O", "8j", 0.0526, 0.2495, 0.7635], ["F", "4i", 0.3299, 0, 0.6958]], "relaxed_in": "r²SCAN+rVV10", "starting_structure": "a calculated one from the Alexandria database"}, "values": {"conductivity_W_per_m_K": null}, "ground_state": {"method": "r²SCAN+rVV10", "program": "our DFT code", "energy_above_hull_meV_per_atom": 74, "magnetic_order": "none"}, "notes_on_the_results": {"notes": ["No conductivity was calculated, since the Boltzmann equation needs every phonon to be real.", "There are imaginary modes at 3 of the 6 wavevectors that were calculated. The lowest calculated mode is 57i cm⁻¹ at q = (1, 0, 1/2). It has 52% of its kinetic energy on O, 27% on B and 21% on F, and moves the atoms mostly along b. So the crystal would distort at 0 K, unless zero-point motion prevents it. Heat can make such a structure stable, which harmonic phonons can't show."]}, "run_times": {"this_property": ["Our DFT code, r²SCAN+rVV10 single point, 23 runs (11 atoms, 128 k-points): 6 to 16 s each on 4 vCPUs (AMD EPYC), summing to 5.2 min.", "Our DFT code, r²SCAN+rVV10 single point, 69 runs (22 atoms, 64 k-points): 6 to 10 s each on 16 vCPUs (AMD EPYC), summing to 9.5 min.", "Our DFT code, r²SCAN DFPT permittivity and Born charges with their ground state (11 atoms, 75 k-points, further k-points of its own for the field's response): 10 s on 16 vCPUs (AMD EPYC).", "phonopy, phonon spectrum and thermal properties from given force constants (11 atoms): 8 s on 4 vCPUs (AMD EPYC).", "phonopy, phonon density of states from given force constants (11 atoms): 4 s on 4 vCPUs (AMD EPYC).", "Together these used 2.9 vCPU-hours."]}}